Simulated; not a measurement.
{"formula": "La2NiZnC", "space_group": "P4/mmm", "property": "plasma frequency and Fermi velocity", "method": {"name": "r²SCAN", "program": "The DFT code and BoltzTraP2 26.3.1", "known_error": "In our tests on 28 metals, its plasma frequencies missed the measured ones by 13% in the median and were mostly too high, most of all in the magnets Fe and FeSn, at 1.7 and 2.6 times the measured."}, "notes": ["BoltzTraP2 interpolated the bands from 469 irreducible k-points. The sums over the Fermi surface are at 300 K, without spin–orbit coupling. The plasma frequency is Drude's, unscreened. All electrons are taken to have one mean free path λ, which isn't calculated. Correlations that make electrons heavier are left out."], "values": {"plasma_frequency_eV": 4.29, "rms_fermi_velocity_1e5_m_per_s": 4.48, "resistivity_times_mean_free_path_1e-16_ohm_m2": 12.6, "lowest_plasma_frequency_eV": 3.77, "highest_plasma_frequency_eV": 5.19, "resistivity_times_mean_free_path_along_best_axis_1e-16_ohm_m2": 8.25, "resistivity_times_mean_free_path_along_worst_axis_1e-16_ohm_m2": 17.0}, "structure": {"cell": {"a": 5.396, "c": 3.631}, "sites": [["La", "2e", 0, 0.5, 0.5], ["Ni", "1a", 0, 0, 0], ["Zn", "1c", 0.5, 0.5, 0], ["C", "1b", 0, 0, 0.5]], "relaxed_in": "r²SCAN", "starting_structure": "a calculated one from the Alexandria database"}, "ground_state": {"method": "r²SCAN", "program": "dft", "energy_above_hull_meV_per_atom": 54, "magnetic_order": "none"}, "notes_on_the_results": {"notes": ["The plasma frequency is 3.77 eV in the ab plane and 5.19 along c, with a root mean square of 4.29. On their own k-mesh, these sums have 0.74 states per eV and atom at the Fermi level.", "The resistivity times λ is 17.0 × 10⁻¹⁶ Ω m² in the ab plane and 8.25 along c, with a harmonic mean of 12.6."]}, "run_times": {"this_property": ["r²SCAN single point with band energies, 4 runs (5 atoms, 400 k-points): from 10 s (bands at 80 k-points) to 20 s (bands at 320 k-points) on 4 vCPUs (AMD EPYC), summing to 59 s.", "r²SCAN single point with band energies (5 atoms, 400 k-points, bands at 469 k-points): 6 s on 16 vCPUs (AMD EPYC).", "BoltzTraP2, band interpolation and Boltzmann transport, 3 runs (5 atoms): from 5 s (5 bands, 80 irreducible k-points) to 6 s (5 bands, 469 irreducible k-points) on 4 vCPUs (Intel Xeon), summing to 17 s.", "Together these used 6.7 vCPU-minutes."]}}